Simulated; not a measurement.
{"formula": "Y2MgPt3Si4", "space_group": "P-4m2", "property": "Bader charges", "method": {"name": "r²SCAN, with Bader's analysis of the density", "program": "our DFT code", "known_error": "In our tests on over 100 crystals, our DFT code's and VASP's mean charges of an element differed by 0.01 e in the median, and by about 0.3 e at most, in perchlorates, where our DFT code's match a calculation with all the electrons."}, "notes": ["Sites are numbered by element in the order of the structure's list, and are given only where an element's atoms differ by 0.05 e or more.", "A Bader charge is not an oxidation state: in a salt it's usually smaller, and in an alloy it also counts how the atoms share the space.", "Our own script averages the atoms' charges, and gives any maximum of the density on a bond between two like atoms of a non-metal or metalloid to those atoms.", "Electrons between the atoms, as in an electride, count as an atom's unless the density has a maximum there.", "The values leave out spin–orbit coupling."], "values": {"mean_charges_e": {"Y": 1.78, "Mg": 1.59, "Pt": -2.21, "Si": 0.37}, "charges_of_unlike_sites_e": {"Pt1": -1.74, "Pt2": -2.44, "Si1": 1.19, "Si2": 1.21, "Si3": -0.46}, "mean_basin_volumes_Å3": {"Y": 15.2, "Mg": 5.4, "Pt": 26.3, "Si": 15.3}}, "structure": {"cell": {"a": 4.115, "c": 10.384}, "sites": [["Y", "2g", 0, 0.5, 0.2568], ["Mg", "1a", 0, 0, 0], ["Pt", "1b", 0.5, 0.5, 0], ["Pt", "2g", 0, 0.5, 0.621], ["Si", "1c", 0.5, 0.5, 0.5], ["Si", "1d", 0, 0, 0.5], ["Si", "2g", 0, 0.5, 0.8511]], "relaxed_in": "r²SCAN", "starting_structure": "a calculated one from the Alexandria database"}, "ground_state": {"method": "r²SCAN", "program": "our DFT code", "energy_above_hull_meV_per_atom": 15, "magnetic_order": "none"}, "run_times": {"this_property": ["Our DFT code, r²SCAN single point with Bader charges (10 atoms, 486 k-points): 26 s on 4 vCPUs (AMD EPYC)."]}}